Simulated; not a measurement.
{"material": "amorphous Be₀.₉Ge₀.₁O₁.₁ on 4H-SiC", "family": "amorphous insulators on GaN and silicon carbide", "design": {"channel": "4H-SiC", "host": "Be", "guest": "Ge", "share": 0.1, "nitrogen": 0}, "what": "one cell of amorphous Be₀.₉Ge₀.₁O₁.₁", "formula": "Be62Ge7O76", "method": "Quenched from the melt with the learned potential PET-MAD, which also gave the vibrations, and relaxed with its cell in r²SCAN (our DFT code). The gap with vibrations is from one snapshot, so its difference from the gap at rest is noisy. A gap is at Γ. It passes over one filled level for every 20 anions, and up to as many empty ones that are spread over fewer than ten atoms. The optical permittivity is from r²SCAN in VASP.", "check_against_measurements": {"summary": "Barriers for holes were compared with 18 photoemission values from three groups, mostly of simple oxides on GaN. A change of insulator within one group's values was 0.63 eV off, against 1.03 eV for predicting no change, but among the metal oxides alone it was hardly better than predicting no change. Barriers for electrons failed the same check (1.6 eV off, no better than no change), and oxynitrides, the interface's own dipole and the other properties are unchecked.", "properties": {"barrier for holes": {"bar": "missed, with an error in a change of 0.63 eV, where 0.5 was allowed and predicting no change gives 1.03", "least_change_taken_as_resolved": "0.65 eV"}}, "failed": {"barrier for electrons": "an error in a change of 1.63 eV, against a bar of 0.50 and 1.60 for predicting no change"}}, "known_limit": "Against 12 measured cases on GaN and SiC, ten of this method's conduction edges were within about 0.8 eV, as often high as low. MgO's was about 3 eV too low, and that of an oxide of Al and Ti 1.5 eV too high. So a change in the barrier for electrons between insulators was no better than predicting none.", "caveats": ["By our own rule, a cell is partly crystallised if its cations' strongest Bragg peak is over half a perfect crystal's. Glassy ones have 0.15 to 0.4 of it, and some lie between.", "The hybrid's gaps of these glasses can miss those of real films by about 2 eV either way. Silica's is 9.9 eV against a measured 8.9 (Afanas'ev and Stesmans, 2000), and MgO's barriers on GaN are 2.3 eV for holes and 0.1 for electrons, against a measured 1.2 and 2.8 (Supardan and colleagues, 2019)."], "quench_ps": 15.0, "partly_crystallised": false, "density_g_cm3": 2.683, "optical_permittivity_zz": 2.652, "gap_ev": {"r2scan": 4.652, "hse06": 5.844, "dielectric_dependent_pbe0": 7.918, "dielectric_dependent_pbe0_with_vibrations": 7.221}, "cations": {"Be": {"anions_around": 3.419, "median_bond_angstrom": 1.583}, "Ge": {"anions_around": 4.143, "median_bond_angstrom": 1.774}}, "largest_force_left_ev_angstrom": 0.037, "structure_from_learned_potential": {"lattice_angstrom": [[11.196, 0.0, 0.0], [0.0, 11.196, 0.0], [0.0, 0.0, 11.196]], "sites_fractional": [["O", 0.3516, 0.2512, 0.0582], ["O", 0.7658, 0.528, 0.0021], ["Be", 0.3491, 0.1959, 0.1787], ["O", 0.158, 0.3564, 0.9583], ["O", 0.1289, 0.0085, 0.7496], ["O", 0.1779, 0.9827, 0.3428], ["Be", 0.4236, 0.396, 0.2936], ["Be", 0.7844, 0.3468, 0.573], ["Be", 0.1077, 0.7747, 0.7636], ["Be", 0.9162, 0.5387, 0.8336], ["O", 0.1325, 0.3731, 0.1894], ["O", 0.3062, 0.6157, 0.5453], ["O", 0.3386, 0.924, 0.8071], ["O", 0.9219, 0.6495, 0.4985], ["Be", 0.8087, 0.1233, 0.6777], ["Be", 0.3311, 0.9803, 0.3064], ["O", 0.4207, 0.0435, 0.3955], ["O", 0.1114, 0.3919, 0.426], ["O", 0.5262, 0.5985, 0.9964], ["O", 0.5552, 0.4367, 0.366], ["O", 0.8642, 0.4621, 0.1705], ["Be", 0.2911, 0.4929, 0.485], ["O", 0.1876, 0.0222, 0.9856], ["O", 0.0754, 0.1354, 0.1636], ["O", 0.3978, 0.2546, 0.2923], ["O", 0.7375, 0.2723, 0.4576], ["Be", 0.6102, 0.9666, 0.6164], ["Be", 0.8348, 0.3246, 0.2085], ["O", 0.3033, 0.0568, 0.1849], ["Ge", 0.1655, 0.028, 0.4962], ["Be", 0.4647, 0.7741, 0.2777], ["O", 0.6382, 0.086, 0.3371], ["Be", 0.9084, 0.5393, 0.5779], ["Be", 0.4472, 0.3524, 0.0403], ["Be", 0.794, 0.705, 0.5131], ["O", 0.681, 0.7006, 0.8276], ["Be", 0.5023, 0.1882, 0.625], ["O", 0.8712, 0.5774, 0.7111], ["Be", 0.4225, 0.6164, 0.6217], ["Be", 0.4141, 0.5571, 0.9184], ["Be", 0.6472, 0.1725, 0.2251], ["O", 0.5971, 0.8944, 0.7486], ["O", 0.5549, 0.9005, 0.4949], ["Be", 0.1667, 0.0672, 0.2329], ["Be", 0.1159, 0.6409, 0.1769], ["O", 0.4867, 0.6768, 0.3795], ["O", 0.1801, 0.1766, 0.4972], ["Be", 0.3857, 0.6054, 0.3161], ["Ge", 0.8573, 0.7423, 0.7651], ["O", 0.363, 0.663, 0.8519], ["Be", 0.3087, 0.7703, 0.1623], ["Be", 0.0221, 0.1052, 0.7968], ["Be", 0.2234, 0.0498, 0.8522], ["O", 0.9072, 0.4099, 0.5352], ["O", 0.4826, 0.0511, 0.6446], ["O", 0.5088, 0.2447, 0.5038], ["Ge", 0.6517, 0.5701, 0.9093], ["O", 0.4575, 0.4927, 0.6661], ["Be", 0.9743, 0.3608, 0.4221], ["O", 0.8685, 0.2758, 0.0628], ["Be", 0.8652, 0.1649, 0.9888], ["Be", 0.6723, 0.8488, 0.8748], ["O", 0.7568, 0.1064, 0.9164], ["O", 0.2803, 0.1773, 0.8444], ["O", 0.6136, 0.0864, 0.1151], ["Be", 0.0098, 0.7211, 0.4189], ["Be", 0.4269, 0.9822, 0.5276], ["Ge", 0.6109, 0.1387, 0.9638], ["Be", 0.0422, 0.2676, 0.2144], ["Be", 0.4099, 0.177, 0.8162], ["Be", 0.8565, 0.4127, 0.0276], ["Be", 0.1899, 0.3098, 0.5015], ["O", 0.8086, 0.2585, 0.6911], ["O", 0.06, 0.5741, 0.2836], ["O", 0.9488, 0.658, 0.8918], ["Be", 0.554, 0.9709, 0.3668], ["Be", 0.9078, 0.3075, 0.7671], ["Be", 0.2464, 0.913, 0.691], ["Be", 0.5197, 0.3628, 0.8495], ["Be", 0.4422, 0.1848, 0.3999], ["O", 0.6675, 0.4268, 0.5777], ["Be", 0.934, 0.5651, 0.2315], ["Be", 0.0051, 0.9498, 0.6774], ["O", 0.3401, 0.8424, 0.2933], ["O", 0.9385, 0.8275, 0.355], ["O", 0.4662, 0.2746, 0.7332], ["Be", 0.8577, 0.9996, 0.8669], ["O", 0.2919, 0.376, 0.5616], ["O", 0.0307, 0.9627, 0.5379], ["O", 0.1464, 0.753, 0.4376], ["O", 0.1722, 0.7609, 0.1933], ["O", 0.6903, 0.2998, 0.2165], ["O", 0.2078, 0.781, 0.6751], ["Be", 0.6095, 0.4166, 0.2333], ["O", 0.2895, 0.9581, 0.565], ["O", 0.3153, 0.4903, 0.3419], ["Be", 0.5657, 0.7403, 0.4867], ["O", 0.6057, 0.8799, 0.9919], ["Be", 0.5926, 0.4751, 0.673], ["Be", 0.6113, 0.5912, 0.355], ["O", 0.907, 0.0421, 0.735], ["Be", 0.3934, 0.376, 0.6498], ["O", 0.5281, 0.7036, 0.6184], ["Be", 0.0547, 0.3363, 0.8787], ["O", 0.6411, 0.5657, 0.2099], ["O", 0.9885, 0.8142, 0.7142], ["O", 0.5701, 0.2877, 0.965], ["Be", 0.0728, 0.0781, 0.0359], ["O", 0.6871, 0.6783, 0.4361], ["O", 0.5565, 0.8811, 0.2516], ["O", 0.4776, 0.4287, 0.1577], ["O", 0.8792, 0.0584, 0.3963], ["O", 0.7615, 0.7722, 0.6349], ["Be", 0.2177, 0.7187, 0.5502], ["Be", 0.7694, 0.5747, 0.1462], ["O", 0.7167, 0.0605, 0.5905], ["Be", 0.069, 0.6664, 0.9582], ["O", 0.9382, 0.2934, 0.3029], ["O", 0.1478, 0.7673, 0.8979], ["O", 0.6247, 0.4545, 0.8093], ["O", 0.9669, 0.0771, 0.9463], ["Be", 0.9427, 0.9442, 0.4235], ["O", 0.0276, 0.2418, 0.7858], ["O", 0.9307, 0.4096, 0.8764], ["O", 0.3379, 0.8524, 0.0448], ["Be", 0.6273, 0.7596, 0.6944], ["Be", 0.1975, 0.8119, 0.3234], ["Ge", 0.7506, 0.121, 0.4438], ["O", 0.7965, 0.9063, 0.1754], ["Be", 0.6084, 0.3521, 0.4719], ["O", 0.4989, 0.0807, 0.8715], ["O", 0.1139, 0.5762, 0.053], ["Ge", 0.6524, 0.9197, 0.1319], ["Be", 0.2689, 0.2733, 0.949], ["Be", 0.1405, 0.454, 0.3055], ["Be", 0.2865, 0.981, 0.0662], ["Be", 0.483, 0.9745, 0.775], ["Be", 0.5125, 0.5701, 0.1351], ["O", 0.8119, 0.869, 0.8637], ["O", 0.4056, 0.4208, 0.9167], ["O", 0.4059, 0.6632, 0.1857], ["Ge", 0.305, 0.7945, 0.9005], ["Be", 0.1376, 0.4372, 0.0687], ["O", 0.8586, 0.6741, 0.195], ["Be", 0.8601, 0.8025, 0.2427]]}, "structure_after_r2scan": {"lattice_angstrom": [[11.525, 0.21, -0.019], [0.21, 10.979, -0.235], [-0.019, -0.235, 11.177]], "sites_fractional": [["O", 0.36, 0.2497, 0.0593], ["O", 0.7624, 0.5216, 0.995], ["Be", 0.361, 0.1869, 0.1744], ["O", 0.1719, 0.3618, 0.9502], ["O", 0.1227, 0.008, 0.7562], ["O", 0.1813, 0.0212, 0.354], ["Be", 0.4148, 0.3872, 0.2713], ["Be", 0.8026, 0.3514, 0.5897], ["Be", 0.1083, 0.7794, 0.7561], ["Be", 0.9235, 0.5412, 0.8436], ["O", 0.1036, 0.378, 0.1748], ["O", 0.3168, 0.6164, 0.5376], ["O", 0.3394, 0.9117, 0.8031], ["O", 0.9266, 0.6398, 0.4941], ["Be", 0.7972, 0.1319, 0.6937], ["Be", 0.3208, 0.9871, 0.3174], ["O", 0.4156, 0.0406, 0.4089], ["O", 0.1044, 0.4029, 0.4136], ["O", 0.5215, 0.589, 0.9911], ["O", 0.5969, 0.4585, 0.3694], ["O", 0.855, 0.4667, 0.1724], ["Be", 0.3027, 0.4923, 0.4694], ["O", 0.1906, 0.0346, 0.98], ["O", 0.0697, 0.1313, 0.16], ["O", 0.4185, 0.2462, 0.2876], ["O", 0.7423, 0.2785, 0.4716], ["Be", 0.5971, 0.9588, 0.6241], ["Be", 0.8308, 0.3263, 0.2125], ["O", 0.3005, 0.0581, 0.1865], ["Ge", 0.1428, 0.0553, 0.5056], ["Be", 0.4602, 0.7807, 0.278], ["O", 0.6135, 0.1039, 0.3521], ["Be", 0.9205, 0.5337, 0.579], ["Be", 0.4573, 0.3442, 0.0413], ["Be", 0.8003, 0.6978, 0.5101], ["O", 0.6802, 0.6914, 0.8258], ["Be", 0.5398, 0.1725, 0.637], ["O", 0.8944, 0.573, 0.715], ["Be", 0.4394, 0.6044, 0.5973], ["Be", 0.4131, 0.5437, 0.914], ["Be", 0.6392, 0.1767, 0.2305], ["O", 0.5966, 0.8847, 0.7508], ["O", 0.582, 0.899, 0.4949], ["Be", 0.1672, 0.0822, 0.2339], ["Be", 0.106, 0.6468, 0.1732], ["O", 0.4965, 0.6867, 0.3761], ["O", 0.1164, 0.2066, 0.5272], ["Be", 0.4029, 0.6073, 0.3144], ["Ge", 0.865, 0.7392, 0.7641], ["O", 0.3552, 0.6467, 0.8494], ["Be", 0.3073, 0.7698, 0.1593], ["Be", 0.013, 0.0941, 0.8074], ["Be", 0.2189, 0.0705, 0.8501], ["O", 0.9224, 0.3972, 0.5448], ["O", 0.4704, 0.041, 0.6573], ["O", 0.4946, 0.2369, 0.5227], ["Ge", 0.6474, 0.5657, 0.9062], ["O", 0.4754, 0.4692, 0.6169], ["Be", 0.9783, 0.3469, 0.4259], ["O", 0.881, 0.2724, 0.0697], ["Be", 0.8638, 0.1561, 0.9975], ["Be", 0.673, 0.8383, 0.8768], ["O", 0.7552, 0.1034, 0.9247], ["O", 0.2963, 0.1796, 0.8328], ["O", 0.6075, 0.0859, 0.1207], ["Be", 0.012, 0.7048, 0.4052], ["Be", 0.392, 0.0201, 0.5452], ["Ge", 0.6082, 0.1323, 0.9677], ["Be", 0.0199, 0.2662, 0.1934], ["Be", 0.4234, 0.1572, 0.8017], ["Be", 0.8601, 0.4114, 0.0294], ["Be", 0.1776, 0.3224, 0.4959], ["O", 0.8143, 0.2681, 0.7065], ["O", 0.0394, 0.591, 0.2788], ["O", 0.9466, 0.6672, 0.8998], ["Be", 0.5473, 0.9674, 0.379], ["Be", 0.9153, 0.3071, 0.7822], ["Be", 0.2365, 0.9212, 0.6934], ["Be", 0.5251, 0.3485, 0.849], ["Be", 0.4667, 0.1773, 0.3982], ["O", 0.7037, 0.4575, 0.5885], ["Be", 0.9175, 0.579, 0.2227], ["Be", 0.9961, 0.9483, 0.672], ["O", 0.3314, 0.8451, 0.2992], ["O", 0.9389, 0.8218, 0.352], ["O", 0.5057, 0.2494, 0.7503], ["Be", 0.8508, 0.9946, 0.8669], ["O", 0.2948, 0.3686, 0.5307], ["O", 0.0261, 0.9648, 0.5361], ["O", 0.1469, 0.7428, 0.4331], ["O", 0.1758, 0.7566, 0.1932], ["O", 0.6945, 0.2977, 0.2176], ["O", 0.2042, 0.7866, 0.6668], ["Be", 0.6164, 0.4216, 0.2331], ["O", 0.2675, 0.9915, 0.5768], ["O", 0.3413, 0.4905, 0.3356], ["Be", 0.5805, 0.7467, 0.4836], ["O", 0.6117, 0.8623, 0.9995], ["Be", 0.5988, 0.4715, 0.6657], ["Be", 0.6232, 0.601, 0.346], ["O", 0.8967, 0.0401, 0.736], ["Be", 0.42, 0.3503, 0.5747], ["O", 0.5403, 0.6932, 0.6106], ["Be", 0.0654, 0.3335, 0.8833], ["O", 0.6382, 0.5741, 0.1972], ["O", 0.9878, 0.8137, 0.712], ["O", 0.5784, 0.2878, 0.974], ["Be", 0.0714, 0.0721, 0.0323], ["O", 0.6995, 0.6852, 0.4256], ["O", 0.5445, 0.8882, 0.2527], ["O", 0.4864, 0.4269, 0.1598], ["O", 0.8432, 0.0379, 0.4321], ["O", 0.7666, 0.7599, 0.6374], ["Be", 0.221, 0.716, 0.5454], ["Be", 0.7604, 0.5797, 0.1364], ["O", 0.6796, 0.0921, 0.6166], ["Be", 0.0684, 0.6732, 0.954], ["O", 0.9339, 0.292, 0.3024], ["O", 0.1467, 0.7652, 0.8896], ["O", 0.6063, 0.453, 0.8037], ["O", 0.9622, 0.0629, 0.9487], ["Be", 0.933, 0.9364, 0.432], ["O", 0.0269, 0.2311, 0.8012], ["O", 0.9411, 0.4123, 0.8908], ["O", 0.3281, 0.8491, 0.042], ["Be", 0.635, 0.7463, 0.6929], ["Be", 0.2035, 0.7937, 0.3249], ["Ge", 0.725, 0.1249, 0.4624], ["O", 0.7816, 0.9211, 0.1974], ["Be", 0.6624, 0.4, 0.4688], ["O", 0.497, 0.0628, 0.8869], ["O", 0.107, 0.5813, 0.0492], ["Ge", 0.6454, 0.9182, 0.1392], ["Be", 0.2949, 0.2917, 0.9354], ["Be", 0.0932, 0.4556, 0.2925], ["Be", 0.2848, 0.9857, 0.0614], ["Be", 0.4779, 0.9553, 0.7848], ["Be", 0.5135, 0.5729, 0.1298], ["O", 0.8068, 0.865, 0.8627], ["O", 0.4028, 0.4043, 0.9162], ["O", 0.4089, 0.6666, 0.1842], ["Ge", 0.3006, 0.7872, 0.8938], ["Be", 0.1335, 0.4408, 0.0598], ["O", 0.8431, 0.685, 0.1809], ["Be", 0.8504, 0.8099, 0.2463]]}, "run_times": ["r²SCAN and HSE06 on the channel's crystal in our DFT code (8 atoms): 8 s on 16 vCPUs (Intel Xeon).", "melt, quench and vibrations of the glass with PET-MAD, 6 runs (145 atoms): 3,187 to 4,800 s each on 4 vCPUs (AMD EPYC).", "r²SCAN relaxation of the glass in our DFT code, 6 runs (145 atoms): 124 to 585 s each on 16 vCPUs (AMD EPYC, Intel Xeon).", "levels of the glass in our DFT code, once with HSE06 and twice with dielectric-dependent PBE0, 6 runs (145 atoms): 192 to 377 s each on 16 vCPUs (AMD EPYC, Intel Xeon).", "melt and quench of the insulator on the channel with PET-MAD, 10 runs (314 atoms): 1,521 to 2,587 s each on 16 vCPUs (AMD EPYC).", "r²SCAN relaxation of the stack in our DFT code, 10 runs (410 atoms): 165 to 643 s each on 16 vCPUs (AMD EPYC, Intel Xeon)."]}